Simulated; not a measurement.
{"formula": "C4H9ClN2", "space_group": "C2/c", "property": "spin–orbit splittings at the band edges", "method": {"name": "r²SCAN with spin–orbit coupling", "program": "dft", "known_error": "In our tests on 11 semiconductors with no atom heavier than tellurium, r²SCAN's split-off energies were typically 5% under the measured ones (in Carrier and Wei, arXiv:cond-mat/0403409), while its gaps are usually too narrow, and its spin splittings have had only one test against measurement (Sakano et al., arXiv:1205.3005)."}, "notes": ["The bands, and so the gap, were made self-consistent with spin–orbit coupling, with no atom moved.", "The crystal has an inversion, which with time reversal keeps every level twofold, so no band's spins are split.", "Coordinates of k are in the reciprocal axes of the conventional cell.", "The remaining notes are on the crystal's structure and ground state.", "In a crystal of molecules, the gap in r²SCAN+rVV10 was typically 35 to 45% narrower than by G₀W₀ in our tests."], "structure": {"cell": {"a": 11.5, "b": 10.603, "c": 10.693, "beta": 117.63}, "sites": [["C", "8f", 0.1087, 0.0007, 0.4352], ["C", "8f", 0.1356, 0.1245, 0.5149], ["C", "8f", 0.1856, 0.0998, 0.4087], ["C", "8f", 0.224, 0.1257, 0.667], ["H", "8f", 0.0081, 0.0155, 0.8574], ["H", "8f", 0.0541, 0.1892, 0.4841], ["H", "8f", 0.1113, 0.4437, 0.1693], ["H", "8f", 0.1073, 0.2501, 0.7012], ["H", "8f", 0.1383, 0.1542, 0.3121], ["H", "8f", 0.1426, 0.5026, 0.3346], ["H", "8f", 0.1604, 0.0821, 0.9939], ["H", "8f", 0.2099, 0.4149, 0.5516], ["H", "8f", 0.248, 0.1977, 0.8534], ["N", "8f", 0.1676, 0.4427, 0.2761], ["N", "8f", 0.1907, 0.1968, 0.7465], ["Cl", "8f", 0.0737, 0.3566, 0.9448]], "relaxed_in": "r²SCAN+rVV10", "starting_structure": "a measured one from the Crystallography Open Database"}, "values": {"r²SCAN_gap_without_the_coupling_eV": 4.71, "r²SCAN_gap_with_the_coupling_eV": 4.69, "valence_top_at": "Γ", "conduction_bottom_at": "near k = (0, 0.67, 0)", "valence_spin_splitting_meV": 0, "valence_spin_splitting_coefficient_α_eV_Å": 0, "conduction_spin_splitting_meV": 0, "conduction_spin_splitting_coefficient_α_eV_Å": 0}, "ground_state": {"method": "r²SCAN+rVV10", "program": "dft", "energy_above_hull_meV_per_atom": 134, "magnetic_order": "none"}, "notes_on_the_results": {"notes": ["Without the coupling, neither edge is a threefold level that lies clear of the other bands, so no split-off energy is given."]}, "run_times": {"this_property": ["r²SCAN single point, 2 runs (64 atoms): 7 s (18 k-points) and 16 s (72 k-points) on 16 vCPUs.", "r²SCAN single point with band energies, 2 runs (64 atoms, 18 k-points): 8 s (bands at 13 k-points) and 18 s (bands at 54 k-points) on 16 vCPUs.", "r²SCAN+SOC single point with band energies (64 atoms, 18 k-points, with a search for the band edges over many further k-points): 31 s on 16 vCPUs (Intel Xeon).", "Together these used 21 vCPU-minutes."]}}